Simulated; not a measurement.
{"formula": "Sc3Au4Sn4", "space_group": "Immm", "property": "optical response and colour of a metal", "method": {"name": "r²SCAN", "program": "dft", "known_error": "In our tests on 21 metals, its reflectance near 633 nm missed the measured one by 4 percentage points in the median, but by 19 to 28 in copper, TiN and AuAl₂, and in an earlier test by 38 in VN."}, "notes": ["The spectrum is that of independent particles, without local fields or spin–orbit coupling. The free electrons' damping isn't calculated, but taken as 0.1 eV. The transitions between bands are smeared by 0.1 eV, and their lifetimes, which would smooth peaks and dips, are left out.", "A reflectance is a flat surface's at normal incidence, and the colour is that of its mirror reflection in daylight. They and ε are means over polarisations. The film is free-standing and has that mean ε, and the sunlight is AM1.5G. The sphere is far smaller than the wavelength, and a value for a range is a mean over photon energy.", "r²SCAN puts the filled d bands of Au too high, so any transitions from them begin too low, in a true metal by some tenths of an eV.", "The lowest plasmon is taken as the first energy at which ε₁ rises through zero with an ε₂ under 2, or under 5 if that zero is sharp. The strongest peak of energy loss can lie far higher. Over 8 eV ε₁ often grazes zero, so the plasmon can be many eV wide, and another zero could have counted. Its energy hasn't been tested against measurement."], "values": {"unscreened_plasma_energy_of_free_electrons_eV": 2.88, "least_unscreened_plasma_energy_over_polarisations_eV": 2.19, "polarisation_of_plasmon_and_onset": "along a", "lowest_plasmon_eV": 12.77, "interband_onset_eV": null, "reflectance_percent": {"450 nm": 54, "550 nm": 56, "633 nm": 55, "650 nm": 55}, "permittivity_at_633_nm": {"ε1": 4.2, "ε2": 26}, "interband_ε2": {"0.5 eV": 43, "0.75 eV": 33, "1 eV": 30, "1.25 eV": 28, "1.5 eV": 28, "2 eV": 25, "3 eV": 18, "5 eV": 6.7}, "colour_CIELAB": {"L*": 79, "a*": -1, "b*": 1, "C*": 2}, "sunlight_absorbed_by_an_opaque_piece_percent": 44, "daylight_through_a_10_nm_film_percent": 18, "width_of_hyperbolic_range_eV": 0.0, "absorption_of_a_small_sphere_in_water_um2_per_um3": {"400 to 700 nm": 12, "700 to 1350 nm": 4.0}, "mean_interband_ε2_from_800_to_2500_nm": 31}, "structure": {"cell": {"a": 4.358, "b": 7.109, "c": 15.419}, "sites": [["Sc", "2a", 0, 0, 0], ["Sc", "4j", 0.5, 0, 0.3734], ["Au", "8l", 0, 0.2902, 0.333], ["Sn", "4h", 0, 0.2, 0.5], ["Sn", "4i", 0, 0, 0.2155]], "relaxed_in": "r²SCAN", "starting_structure": "a guess, made by putting other elements into a known structure and scaling its cell"}, "ground_state": {"method": "r²SCAN", "program": "dft", "energy_above_hull_meV_per_atom": 234, "magnetic_order": "none"}, "notes_on_the_results": {"notes": ["The free electrons' plasma energy is 2.88 eV (3.8 along a, 2.4 along b and 2.2 along c). The plasmon is given for light polarised along a, where the crystal conducts best. That polarisation's ε₁ first rises through zero at 0.92 eV, but with an ε₂ of 21 that is too damped to count as a plasmon. The lowest zero that is sharp, or has little loss, is the plasmon at 12.77 eV.", "For light polarised along a, the ε₂ of the transitions between bands is already over 1 at 0.3 eV, the lowest energy that is looked at, so no onset is given. A clear window, in which it stays under 1 just above the plasmon, is looked for only where the plasmon lies under 5 eV.", "At 633 nm, by axis, ε is 6.8 + 23i along a, 6.1 + 24i along b and −0.12 + 30i along c. Depending on the polarisation, it reflects 52% along a, 54% along b and 60% along c, a contrast of 8 points.", "The absorption of a small sphere of it in water has no strong, clear peak between 0.5 and 5 eV, but rises to 79 μm² per μm³ by 5 eV. The sphere's plasmon needs ε₁ near −3.5 and a small ε₂.", "From 2.59 eV to 3.36 eV, ε₁ is negative for one polarisation and positive for another, and that is the widest of several such stretches. But to count as hyperbolic it has to be larger in size than ε₂ in both, and no such range is 0.05 eV wide. Within that stretch it comes nearest at 3.20 eV, where ε is −3.3 + 17i along a, 2.3 + 18i along b and −5.2 + 17i along c."]}, "run_times": {"this_property": ["r²SCAN single point with independent-particle optics (11 atoms, 240 k-points, 60-point k-mesh for the optics, 167 bands, k·p interpolation between the k-points): 93 s on 4 vCPUs (Intel Xeon)."]}}